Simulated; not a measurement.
{"step": "AlH(CH3)2Cl* → AlH(CH3)Cl* + CH3*", "face": "NiAl(100)", "about": "Part of a network of reactions for the thermal atomic layer deposition of NiAl on itself. The slab was cut from the crystal at rev-vdW-DF2's lattice (a = 2.881 Å), and is 8.6 Å thick, with its lowest 57% of atoms held and Al outermost. In rev-vdW-DF2 its surface energy is 26% above that of the lowest face that was tried, (110), at chemical potentials midway between those of the film's equilibria with its two neighbouring solids. In rev-vdW-DF2's tests of this slab with Cl, CO and an adatom, a finer k-mesh than the energies' moved an energy of adsorption by up to 0.02 eV (1.4%), a wider cell (where the site was the same) by 0.007 eV (0.4%), and more held layers by 0.03 eV (1.9%), where the percentages are of those energies' mean size.", "method": "Plane-wave PAW DFT in our DFT code. rev-vdW-DF2 made the structures and vibrations, from starts that learned potentials proposed, and r²SCAN+rVV10, optB88-vdW and RPBE are single points on those structures. optB88-vdW is close kin to rev-vdW-DF2, so their agreement shows little, and RPBE has no dispersion, so it binds large fragments too weakly. A star marks what is adsorbed. Each fragment is alone in its cell on a clean face, where a film that grows is crowded and rough. Energies are electronic, with no zero-point energy unless they say so. The slab is Al48Ni36, with its lowest 48 atoms held, in a cell of 1.00 nm² by 27.5 Å, with a dipole correction. Its k-mesh is 2×2 shifted for structures and 3×3 shifted for energies, which are extrapolated from a Gaussian smearing of 0.2 eV. Each energy had a search for lower electronic states. rev-vdW-DF2's also tested for a magnet, and the other methods have spin only where it found one. Wavenumbers are with the slab held still, so by the reduced mass the stretch of a bond to one of its atoms is too low, by up to about half where that atom is much the lighter. Reactants and products are each at their lowest found, and apart, from runs that aren't among those timed here. Atoms count as bonded within 1.22 times the sum of their covalent radii plus 0.1 Å, and hollows of different stacking aren't told apart.", "search": "The learned potential PET-MAD began 18 scans and 40 guesses with the bonds half made, and refined the lowest, which it also tried at 24 other places. Another learned potential climbed from 32 copies of the lowest tops. A second search began from a low pose of AlH(CH3)2Cl* that DFT had relaxed, and DFT also tried pulling that apart. DFT tried 4 of the lowest paths, and a lower one may exist. Moves between sites and conformers are taken to be faster than the step. One calculator jumped between all these structures, which is the likely cause of any warning on its trajectory's energy.", "known_errors": ["Against 15 barriers of small molecules on Ru, Rh, Ir and NiAl, derived from measurements (three are those of functionals that match molecular beams, one of them RPBE), the mean absolute error was 0.41 eV (46% of the mean size) in rev-vdW-DF2, 0.50 (55%) in r²SCAN+rVV10, 0.35 (39%) in optB88-vdW and 0.16 (18%) in RPBE. On average rev-vdW-DF2 put the 7 from the gas 0.56 eV (77%) too low, the 5 splittings on the surface 0.29 eV (31%) too low and the 3 recombinations 0.28 eV (22%) too high. In rev-vdW-DF2, 29 differences between them of over 0.2 eV (0.87 on average) were 58% off, and 86% had the right sign. So rev-vdW-DF2 missed our pass mark (0.2 eV and 25%, with differences under 50% off and 85% right in sign). RPBE met it. Trends between faces are barely tested. No measured case had a halogen, a precursor or a large ligand, or was on Mo or a silicide.", "In all 26 whole reactions that were checked against tabulated enthalpies (of metal halides, carbonyls and RuO₄), all four methods put the way from the gaseous precursor to the film too far uphill, by a mean 1.6 to 1.9 eV a molecule (47% to 57% of the mean size). Their spread doesn't show this error, and how it's shared among the steps is unknown.", "A random 162 steps were searched again on PET-MAD alone, about three times as hard and from another seed. In rev-vdW-DF2 its top was over 0.1 eV lower (about 14% of a typical barrier) in 24, and that much higher in 11. Only 10 of the lower ones were converged saddles that lead to the products, and those were at most 0.5 eV lower.", "As a test of the program alone, VASP made r²SCAN+rVV10 single points on the same structures for 1099 steps of smaller fragments without spin. Its barriers differed from our DFT code's by a mean 0.004 eV (0.6% of their mean size), and by at most 0.03."], "outcome": "On the lowest proposed path DFT found no saddle, and its start relaxed straight to the products. The top is no stationary point: DFT relaxed it with its reacting coordinates held where PET-MAD's path was highest, and with springs on any other bond within the adsorbate that was about to part.", "top_above_the_reactants_eV": {"rev-vdW-DF2": -0.03, "r²SCAN+rVV10": -0.09, "optB88-vdW": -0.02, "RPBE": -0.04, "range": "0.07 eV, of values near zero (0.07 eV without RPBE)"}, "reaction_energy_eV": {"rev-vdW-DF2": -0.55, "r²SCAN+rVV10": -0.59, "optB88-vdW": -0.58, "RPBE": -0.7, "range": "0.15 eV, 25% of their mean size (0.04 eV without RPBE)", "signs": "agree"}, "rates": {"about": "By transition-state theory, at kT/h over the highest in free energy of the top and the two sides, with no tunnelling, diffusion or count of equivalent paths. Where two fragments meet, a constant is per site, and is to be multiplied by both coverages. The adsorbate's atoms vibrate harmonically on a rigid slab, with imaginary modes and those under 50 cm⁻¹ raised to that, which understates the entropy of what is loosely bound.", "°C": [200, 300, 400], "forward": "In every method its free energy only falls, so it's at the theory's ceiling of kT/h, about 1e13 per s.", "backward": {"rev-vdW-DF2_zero_point_change_to_the_top_eV": -0.01, "rev-vdW-DF2_prefactor_over_the_top_at_300_°C_per_s": "1.1e+12", "log10_rate_constant_per_s": {"rev-vdW-DF2": [6.2, 7.3, 8.0], "r²SCAN+rVV10": [5.8, 6.9, 7.8], "optB88-vdW": [5.8, 7.0, 7.8], "RPBE": [4.6, 6.0, 6.9], "range": [1.6, 1.3, 1.1], "range_without_RPBE": [0.4, 0.4, 0.2]}}}, "in_rev-vdW-DF2": {"apart": {"AlH(CH3)2Cl*": "Al to 3 Al; C to 1 Al; Cl to 1 Al; H to 1 Al", "AlH(CH3)Cl*": "Al to 2 Al; Cl to 1 Al; H to 1 Al", "CH3*": "C to 1 Al"}, "along_the_path": {"top": {"eV_against_the_top_on_the_structures_mesh": 0.0, "parting_Al1–C6_Å": 2.46, "bonded": "Al to 3 Al; C to 1 Al; Cl to 1 Al; H to 1 Al"}, "after": {"eV_against_the_top_on_the_structures_mesh": -0.29, "parting_Al1–C6_Å": 3.72, "bonded": "Al to 2 Al; C to 1 Al; Cl to 1 Al; H to 1 Al"}}, "at_the_top": {"bonds_to_the_slab_Å": {"Al1–Al(s)": [2.63, 2.85, 3.17], "C6–Al(s)": [2.07], "Cl10–Al(s)": [2.29], "H11–Al(s)": [1.68]}, "own_bonds_Å": {"Al1–C2": 1.97, "Al1–C6": 2.46, "Al1–Cl10": 2.53, "Al1–H11": 1.84}, "bader_charge_e": "not given, as its basins were doubtful", "work_function_eV": {"clean": 4.22, "with_it": 4.28}, "largest_move_of_a_slab_atom_Å": 0.16, "wavenumbers_cm-1": "43i 5i 48 83 88 102 140 164 196 225 239 256 411 564 609 629 648 661 667 976 1178 1234 1357 1399 1400 1415 1538 2898 2925 2934 2990 3007 3013", "structure_Å": "Al1 0.00 0.00 2.15; C2 0.43 0.47 4.01; H3 1.24 -0.17 4.38; H4 0.78 1.51 4.05; H5 -0.42 0.38 4.71; C6 -2.40 -0.55 2.22; H7 -3.00 0.36 2.42; H8 -1.72 -0.64 3.08; H9 -3.04 -1.43 2.40; Cl10 0.13 -2.53 2.29; H11 -0.79 1.59 1.66; Al(s) -0.78 1.69 -0.01; Al(s) 1.62 0.05 0.07; Al(s) -2.36 -0.72 0.15; Al(s) 0.05 -2.38 0.01"}}, "notes": ["In r²SCAN+rVV10, RPBE the top lies below the reactants or the products, so the barrier is only the rise to the higher of those."], "run_times": ["a search for a fragment's poses with the learned potential PET-MAD (95 atoms): 903 s on 16 vCPUs (Intel Xeon).", "a search for a step's saddles with the learned potential PET-MAD, 2 runs (95 atoms): 1,035 to 1,051 s each on 16 vCPUs (AMD EPYC, Intel Xeon).", "rev-vdW-DF2 search for a saddle and its ends in our DFT code, with the learned potential PET-MAD choosing the steps, 4 runs (95 atoms): 98 to 1,303 s each on 16 vCPUs (AMD EPYC, Intel Xeon).", "rev-vdW-DF2 relaxation of a slab in our DFT code (84 atoms): 53 s on 16 vCPUs (Intel Xeon).", "rev-vdW-DF2 single point on a slab in our DFT code, with a search for lower electronic states, 3 runs (84 to 95 atoms): 37 to 703 s each on 16 vCPUs (AMD EPYC, Intel Xeon).", "r²SCAN+rVV10 single point on a slab in our DFT code, with a search for lower electronic states, 2 runs (84 to 95 atoms): 130 to 299 s each on 16 vCPUs (AMD EPYC, Intel Xeon).", "optB88-vdW single point on a slab in our DFT code, with a search for lower electronic states, 2 runs (84 to 95 atoms): 54 to 73 s each on 16 vCPUs (AMD EPYC, Intel Xeon).", "RPBE single point on a slab in our DFT code, with a search for lower electronic states, 2 runs (84 to 95 atoms): 42 to 44 s each on 16 vCPUs (AMD EPYC, Intel Xeon).", "searches for saddles and their ends with a learned potential, and not DFT (95 atoms): 37 s on one shared H100.", "rev-vdW-DF2 force constants of an adsorbate by finite differences in our DFT code, 2 runs (95 atoms): 720 to 870 s each on 16 vCPUs (Intel Xeon)."]}